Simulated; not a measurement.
{"series": "Wet etching of ZrF₃–NH₂, with 3 further water molecules", "what_changes": "the etchant", "about": "These values are gathered from the members' own records, and the series may have further members that aren't given here. A pair of members is compared in the methods that have both. The methods disagree on it if two put it in opposite orders, each by more than any stated margin, and it's otherwise too close to tell if one is within that margin. Signs are counted likewise. A percentage is null where the mean size is within the margin. Agreement between methods doesn't show that they're right.", "quantities": [{"quantity": "the free-energy barrier at 25 °C, in kJ/mol, as the largest rise from the separate reactants, their complex or an intermediate", "methods_and_checks": ["Each cluster is a free molecule, whose name gives the bond that breaks after a dash, or as atoms 1 and 2 of its SMILES, and one step's rate isn't a film's etch rate. The functionals' values are def2-TZVPD single points by PySCF 2.15.1, in SMD water unless another continuum is named, on B3LYP-D4's structures, which a learned potential proposed, and with B3LYP-D4's vibrations. Any CCSD(T) is Psi4 1.11's DLPNO, with MP2's correction to the basis limit and ωB97M-V's solvation. The separate reactants are the cluster alone, and the etchant with its waters, each at 1 mol/L but for water, which is pure. Every method's barrier is along the path whose top is the lowest found by ωB97M-V, though it may start from a minimum beside that path, and every method's highest free energy is on that same path, which needn't be the lowest by the other methods. These calculations missed their check against measurements. ωB97M-V's barriers are 13 kJ/mol (17%) off on average for molecules in water, and order 49 of 53 clearly different pairs rightly, but its differences are about as far off as the measured ones are large. Against films' etch rates it's 27 kJ/mol (30%) off for Si, Ge and their compounds, and 44 (54%) too low for metals' oxides. It orders only 24 of 35 clear pairs of films rightly, and wrongly makes nitride faster than silica in dilute HF, and Ge slower than Si in H₂O₂.", "A metal starts with at most four neighbours here, fewer than it has in many solids, and so may react far more easily than its film. Its levels include its uptake of water, which is taken to be fast, so they aren't like for like with a nonmetal's. It can take up only the case's own few waters, which it shares with any second metal, so it may still have too few.", {"for": ["OH⁻", "H₃O⁺ (hydrolysis)"], "about": "Water's own path also runs in such a bath, so a barrier above water's doesn't mean that this etchant slows the step."}, {"for": ["HF with H₃O⁺", "HCl"], "about": "The etchant's parts start together, and the cost of bringing them together from a dilute bath is left out."}], "members": [{"member": "water", "note": "Hydrolysis.", "ωB97M-V": 45.9, "PBE0-D3(BJ)": 53.2, "r²SCAN-D4": 46.4, "LC-ωPBE-D3(BJ)": 52.9, "CCSD(T)": 47.5, "ωB97M-V in C-PCM": 49.4}, {"member": "OH⁻", "note": "Hydrolysis.", "ωB97M-V": 47.7, "PBE0-D3(BJ)": 44.1, "r²SCAN-D4": 43.0, "LC-ωPBE-D3(BJ)": 50.4, "CCSD(T)": 51.2, "ωB97M-V in C-PCM": 59.7}, {"member": "H₃O⁺ (hydrolysis)", "note": "Hydrolysis.", "ωB97M-V": 42.5, "PBE0-D3(BJ)": 51.7, "r²SCAN-D4": 46.0, "LC-ωPBE-D3(BJ)": 48.2, "CCSD(T)": 46.4, "ωB97M-V in C-PCM": 37.9}, {"member": "HF", "note": "Binding first.", "ωB97M-V": 40.8, "PBE0-D3(BJ)": 45.9, "r²SCAN-D4": 39.9, "LC-ωPBE-D3(BJ)": 46.3, "CCSD(T)": 43.0, "ωB97M-V in C-PCM": 46.0}, {"member": "F⁻", "note": "Binding first.", "ωB97M-V": 47.6, "PBE0-D3(BJ)": 51.3, "r²SCAN-D4": 44.3, "LC-ωPBE-D3(BJ)": 53.8, "CCSD(T)": 51.3, "ωB97M-V in C-PCM": 47.2}, {"member": "HF₂⁻", "note": "Binding first.", "ωB97M-V": 42.8, "PBE0-D3(BJ)": 46.9, "r²SCAN-D4": 40.4, "LC-ωPBE-D3(BJ)": 47.2, "CCSD(T)": 48.6, "ωB97M-V in C-PCM": 37.3}, {"member": "HF with H₃O⁺", "note": "Binding first. Its zero leaves out the coming together of HF and H₃O⁺ from a dilute bath, whose free energy is +21 kJ/mol by ωB97M-V at 1 mol/L, from three waters round each.", "ωB97M-V": 51.8, "PBE0-D3(BJ)": 57.5, "r²SCAN-D4": 50.8, "LC-ωPBE-D3(BJ)": 56.5, "ωB97M-V in C-PCM": 67.5}, {"member": "HCl", "note": "Binding first. Its zero leaves out the coming together of Cl⁻ and H₃O⁺ from a dilute bath, whose free energy is +22 kJ/mol by ωB97M-V at 1 mol/L, from three waters round each.", "ωB97M-V": 45.7, "PBE0-D3(BJ)": 47.0, "r²SCAN-D4": 46.7, "LC-ωPBE-D3(BJ)": 44.7, "CCSD(T)": 43.5, "ωB97M-V in C-PCM": 38.0}, {"member": "H₂O₂, keeping its O–O bond", "note": "Binding first.", "ωB97M-V": 47.4, "PBE0-D3(BJ)": 57.1, "r²SCAN-D4": 51.6, "LC-ωPBE-D3(BJ)": 55.5, "ωB97M-V in C-PCM": 46.4}], "agreement": {"margin": 4.0, "all methods": {"on_each_member's_sign": {"agree": 9, "disagree": 0}, "on_each_pair's_order": {"agree": 7, "disagree": 8, "too_close_to_tell": 21}}, "PBE0-D3(BJ) against ωB97M-V": {"on_each_member's_sign": {"agree": 9, "disagree": 0}, "on_each_pair's_order": {"agree": 13, "disagree": 1, "too_close_to_tell": 22}, "mean_difference": 4.72, "mean_absolute_difference_as_percent_of_the_mean_size": 12.1, "mean_absolute_difference_in_changes_between_members_as_percent_of_their_mean_size": null}, "r²SCAN-D4 against ωB97M-V": {"on_each_member's_sign": {"agree": 9, "disagree": 0}, "on_each_pair's_order": {"agree": 13, "disagree": 0, "too_close_to_tell": 23}, "mean_difference": -0.344, "mean_absolute_difference_as_percent_of_the_mean_size": 5.2, "mean_absolute_difference_in_changes_between_members_as_percent_of_their_mean_size": null}, "LC-ωPBE-D3(BJ) against ωB97M-V": {"on_each_member's_sign": {"agree": 9, "disagree": 0}, "on_each_pair's_order": {"agree": 13, "disagree": 0, "too_close_to_tell": 23}, "mean_difference": 4.81, "mean_absolute_difference_as_percent_of_the_mean_size": 11.0, "mean_absolute_difference_in_changes_between_members_as_percent_of_their_mean_size": null}, "ωB97M-V in C-PCM against ωB97M-V": {"on_each_member's_sign": {"agree": 9, "disagree": 0}, "on_each_pair's_order": {"agree": 15, "disagree": 1, "too_close_to_tell": 20}, "mean_difference": 1.91, "mean_absolute_difference_as_percent_of_the_mean_size": 13.5, "mean_absolute_difference_in_changes_between_members_as_percent_of_their_mean_size": null}, "CCSD(T) against ωB97M-V": {"on_each_member's_sign": {"agree": 7, "disagree": 0}, "on_each_pair's_order": {"agree": 5, "disagree": 0, "too_close_to_tell": 16}, "mean_difference": 2.64, "mean_absolute_difference_as_percent_of_the_mean_size": 7.3, "mean_absolute_difference_in_changes_between_members_as_percent_of_their_mean_size": null}}}, {"quantity": "the path's highest free energy above the separate reactants at 25 °C, in kJ/mol", "methods_and_checks": ["Each cluster is a free molecule, whose name gives the bond that breaks after a dash, or as atoms 1 and 2 of its SMILES, and one step's rate isn't a film's etch rate. The functionals' values are def2-TZVPD single points by PySCF 2.15.1, in SMD water unless another continuum is named, on B3LYP-D4's structures, which a learned potential proposed, and with B3LYP-D4's vibrations. Any CCSD(T) is Psi4 1.11's DLPNO, with MP2's correction to the basis limit and ωB97M-V's solvation. The separate reactants are the cluster alone, and the etchant with its waters, each at 1 mol/L but for water, which is pure. Every method's barrier is along the path whose top is the lowest found by ωB97M-V, though it may start from a minimum beside that path, and every method's highest free energy is on that same path, which needn't be the lowest by the other methods. These calculations missed their check against measurements. ωB97M-V's barriers are 13 kJ/mol (17%) off on average for molecules in water, and order 49 of 53 clearly different pairs rightly, but its differences are about as far off as the measured ones are large. Against films' etch rates it's 27 kJ/mol (30%) off for Si, Ge and their compounds, and 44 (54%) too low for metals' oxides. It orders only 24 of 35 clear pairs of films rightly, and wrongly makes nitride faster than silica in dilute HF, and Ge slower than Si in H₂O₂.", "A metal starts with at most four neighbours here, fewer than it has in many solids, and so may react far more easily than its film. Its levels include its uptake of water, which is taken to be fast, so they aren't like for like with a nonmetal's. It can take up only the case's own few waters, which it shares with any second metal, so it may still have too few.", {"for": ["OH⁻", "H₃O⁺ (hydrolysis)"], "about": "Water's own path also runs in such a bath, so a barrier above water's doesn't mean that this etchant slows the step."}, {"for": ["HF with H₃O⁺", "HCl"], "about": "The etchant's parts start together, and the cost of bringing them together from a dilute bath is left out."}], "members": [{"member": "water", "ωB97M-V": -103.2, "PBE0-D3(BJ)": -81.2, "r²SCAN-D4": -101.6, "LC-ωPBE-D3(BJ)": -96.3, "CCSD(T)": -102.2, "ωB97M-V in C-PCM": -127.5}, {"member": "OH⁻", "ωB97M-V": -143.3, "PBE0-D3(BJ)": -126.3, "r²SCAN-D4": -140.4, "LC-ωPBE-D3(BJ)": -134.8, "CCSD(T)": -144.0, "ωB97M-V in C-PCM": -172.2}, {"member": "H₃O⁺ (hydrolysis)", "ωB97M-V": -115.5, "PBE0-D3(BJ)": -80.5, "r²SCAN-D4": -105.5, "LC-ωPBE-D3(BJ)": -101.4, "CCSD(T)": -113.5, "ωB97M-V in C-PCM": -145.5}, {"member": "HF", "ωB97M-V": -102.3, "PBE0-D3(BJ)": -88.1, "r²SCAN-D4": -107.4, "LC-ωPBE-D3(BJ)": -102.7, "CCSD(T)": -97.3, "ωB97M-V in C-PCM": -120.2}, {"member": "F⁻", "ωB97M-V": -105.1, "PBE0-D3(BJ)": -88.1, "r²SCAN-D4": -108.7, "LC-ωPBE-D3(BJ)": -98.2, "CCSD(T)": -103.7, "ωB97M-V in C-PCM": -145.0}, {"member": "HF₂⁻", "ωB97M-V": -108.7, "PBE0-D3(BJ)": -90.7, "r²SCAN-D4": -115.3, "LC-ωPBE-D3(BJ)": -99.8, "CCSD(T)": -104.2, "ωB97M-V in C-PCM": -145.1}, {"member": "HF with H₃O⁺", "ωB97M-V": -127.2, "PBE0-D3(BJ)": -101.2, "r²SCAN-D4": -120.4, "LC-ωPBE-D3(BJ)": -118.9, "ωB97M-V in C-PCM": -136.3}, {"member": "HCl", "ωB97M-V": -126.9, "PBE0-D3(BJ)": -101.7, "r²SCAN-D4": -116.3, "LC-ωPBE-D3(BJ)": -120.9, "CCSD(T)": -133.5, "ωB97M-V in C-PCM": -160.9}, {"member": "H₂O₂, keeping its O–O bond", "PBE0-D3(BJ)": -87.2, "r²SCAN-D4": -115.2, "LC-ωPBE-D3(BJ)": -98.6, "ωB97M-V in C-PCM": -133.0}]}, {"quantity": "the free energy of the whole reaction with the neutral reagent, between separate molecules with no explicit water at 25 °C, in kJ/mol", "methods_and_checks": ["Each cluster is a free molecule, whose name gives the bond that breaks after a dash, or as atoms 1 and 2 of its SMILES, and one step's rate isn't a film's etch rate. The functionals' values are def2-TZVPD single points by PySCF 2.15.1, in SMD water unless another continuum is named, on B3LYP-D4's structures, which a learned potential proposed, and with B3LYP-D4's vibrations. Any CCSD(T) is Psi4 1.11's DLPNO, with MP2's correction to the basis limit and ωB97M-V's solvation. The separate reactants are the cluster alone, and the etchant with its waters, each at 1 mol/L but for water, which is pure.", "Against eight measured equilibria, ωB97M-V's net reactions are 28 kJ/mol (109%) too favourable for the four in which HF replaces a borate's OH, and 6 (47%) off on average for the rest.", {"for": ["HF"], "about": "Against the NBS tables (Wagman et al., J. Phys. Chem. Ref. Data 11, Suppl. 2, 1982), ωB97M-V in SMD hydrates a lone HF 14 kJ/mol (43%) too weakly, and a water 4 kJ/mol (16%) too strongly, which by itself makes the side with HF too high."}], "members": [{"member": "water", "ωB97M-V": -72.9, "PBE0-D3(BJ)": -69.6, "r²SCAN-D4": -74.2, "LC-ωPBE-D3(BJ)": -74.1, "CCSD(T)": -72.3, "ωB97M-V in C-PCM": -71.2}, {"member": "HF", "ωB97M-V": -114.7, "PBE0-D3(BJ)": -110.2, "r²SCAN-D4": -118.5, "LC-ωPBE-D3(BJ)": -118.8, "CCSD(T)": -113.5, "ωB97M-V in C-PCM": -104.1}, {"member": "HCl", "ωB97M-V": -85.5, "PBE0-D3(BJ)": -87.0, "r²SCAN-D4": -90.4, "LC-ωPBE-D3(BJ)": -84.7, "CCSD(T)": -89.5, "ωB97M-V in C-PCM": -81.5}, {"member": "H₂O₂, keeping its O–O bond", "ωB97M-V": -74.3, "PBE0-D3(BJ)": -69.2, "r²SCAN-D4": -82.0, "LC-ωPBE-D3(BJ)": -71.6, "CCSD(T)": -80.5, "ωB97M-V in C-PCM": -73.3}], "agreement": {"margin": 4.0, "all methods": {"on_each_member's_sign": {"agree": 4, "disagree": 0}, "on_each_pair's_order": {"agree": 5, "disagree": 0, "too_close_to_tell": 1}}, "PBE0-D3(BJ) against ωB97M-V": {"on_each_member's_sign": {"agree": 4, "disagree": 0}, "on_each_pair's_order": {"agree": 5, "disagree": 0, "too_close_to_tell": 1}, "mean_difference": 2.85, "mean_absolute_difference_as_percent_of_the_mean_size": 4.1, "mean_absolute_difference_in_changes_between_members_as_percent_of_their_mean_size": 15.4}, "r²SCAN-D4 against ωB97M-V": {"on_each_member's_sign": {"agree": 4, "disagree": 0}, "on_each_pair's_order": {"agree": 5, "disagree": 0, "too_close_to_tell": 1}, "mean_difference": -4.43, "mean_absolute_difference_as_percent_of_the_mean_size": 5.1, "mean_absolute_difference_in_changes_between_members_as_percent_of_their_mean_size": 14.9}, "LC-ωPBE-D3(BJ) against ωB97M-V": {"on_each_member's_sign": {"agree": 4, "disagree": 0}, "on_each_pair's_order": {"agree": 5, "disagree": 0, "too_close_to_tell": 1}, "mean_difference": -0.45, "mean_absolute_difference_as_percent_of_the_mean_size": 2.5, "mean_absolute_difference_in_changes_between_members_as_percent_of_their_mean_size": 16.4}, "CCSD(T) against ωB97M-V": {"on_each_member's_sign": {"agree": 4, "disagree": 0}, "on_each_pair's_order": {"agree": 5, "disagree": 0, "too_close_to_tell": 1}, "mean_difference": -2.1, "mean_absolute_difference_as_percent_of_the_mean_size": 3.5, "mean_absolute_difference_in_changes_between_members_as_percent_of_their_mean_size": 19.6}, "ωB97M-V in C-PCM against ωB97M-V": {"on_each_member's_sign": {"agree": 4, "disagree": 0}, "on_each_pair's_order": {"agree": 5, "disagree": 0, "too_close_to_tell": 1}, "mean_difference": 4.33, "mean_absolute_difference_as_percent_of_the_mean_size": 5.0, "mean_absolute_difference_in_changes_between_members_as_percent_of_their_mean_size": 22.8}}}]}